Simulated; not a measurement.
{"formula": "BaNd2Ti3O10", "space_group": "P2_1/m", "property": "the electronic and static permittivities, Born charges and optical vibrations at Γ", "method": {"name": "the dielectric response, starting from the crystal as relaxed in r²SCAN+rVV10", "program": "our DFT code", "run_in": "r²SCAN+rVV10", "as_run": ["Our DFT code calculated the response to a field by perturbation theory in r²SCAN, and the vibrations at Γ from displacements in r²SCAN+rVV10, for the relaxed crystal."], "by_quantity": ["birefringence: r²SCAN, of the electrons alone, at long wavelengths; in size", "electronic permittivity: r²SCAN", "refractive index: r²SCAN, of the electrons alone, at long wavelengths"], "in_general": "Perturbation theory gives the electronic permittivity and, except in most magnets, the Born charges. Where it can't take the ground state's functional, another stands in. Harmonic vibrations give the ions' part. Against measurements, r²SCAN's electronic permittivity was typically 5% off (HSE06's 2%), at worst 31% high or 66% low, and the top frequency 3%. Across 120 crystals, r²SCAN's static permittivity was typically 4% off below 20, and 21% above. Our DFT code gives the electrons' response and force constants. A repeat uses VASP. Our own scripts take slopes where runs give only forces or Berry phases, impose symmetry and sum rules, find the modes, and apply Gonze and Lee's formulas.", "caveats": ["Our PAW files hold the 4f electrons of Nd in the core, as those of a trivalent ion, so its 4f moments and levels are left out unless a method treats that shell by name."]}, "notes": ["Our DFT code calculated the response to a field by perturbation theory in r²SCAN, and the vibrations at Γ from displacements in r²SCAN+rVV10, for the relaxed crystal."], "structure": {"cell": {"a": 7.676, "b": 7.603, "c": 14.385, "beta": 97.56}, "sites": [["Ba", "2e", 0.1365, 0.25, 0.5173], ["Ba", "2e", 0.6317, 0.25, 0.5475], ["Nd", "2e", 0.2268, 0.25, 0.8484], ["Nd", "2e", 0.292, 0.25, 0.1482], ["Nd", "2e", 0.7089, 0.25, 0.8456], ["Nd", "2e", 0.801, 0.25, 0.1479], ["Ti", "2a", 0, 0, 0], ["Ti", "2b", 0.5, 0, 0], ["Ti", "4f", 0.0708, 0.5004, 0.2916], ["Ti", "4f", 0.4231, 0.5043, 0.7057], ["O", "2e", 0.0803, 0.25, 0.2856], ["O", "2e", 0.4161, 0.25, 0.7215], ["O", "2e", 0.5604, 0.25, 0.2521], ["O", "2e", 0.5558, 0.25, 1.0233], ["O", "2e", 0.9333, 0.25, 0.9813], ["O", "2e", 0.9466, 0.25, 0.7528], ["O", "4f", 0.0471, 0.0424, 0.132], ["O", "4f", 0.0899, 0.5408, 0.4125], ["O", "4f", 0.186, 0.5076, 0.7453], ["O", "4f", 0.2473, 0.0583, 0.9909], ["O", "4f", 0.3186, 0.512, 0.2707], ["O", "4f", 0.3857, -0.0036, 0.5832], ["O", "4f", 0.4862, 0.4651, 0.8683]], "relaxed_in": "r²SCAN+rVV10", "starting_structure": "a calculated one from the Materials Project"}, "values": {"electronic_permittivity": "4.91 (in r²SCAN)", "static_permittivity": 61.7, "refractive_index": "2.216 (in r²SCAN)", "birefringence": "0.085 (in r²SCAN)", "lowest_optical_vibration_at_Γ_in_cm⁻¹": 38, "highest_vibration_at_Γ_without_the_longitudinal_shift_in_cm⁻¹": 883, "highest_vibration_at_Γ_with_the_longitudinal_shift_in_cm⁻¹": 886}, "notes_on_the_results": {"notes": ["Electronic permittivity ε∞, with the ions held: 5.06 along b, and from 4.69 to 4.98 in the plane of a and c, with a mean of 4.91. Well below the gap and above the vibrations, the mean gives a refractive index of 2.216, and the birefringence is 0.085.", "Born charges in e, as means over directions, with their range over an element's sites: Ba +2.99 to +3.00, Nd +3.88 to +3.97, Ti +5.33 to +5.95, O −2.95 to −2.40.", "Static permittivity, with the ions free and the cell held: 65.8 along b, and from 28.8 to 90.4 in the plane of a and c, with a mean of 61.7. Of the 56.8 that the ions add to the mean, 11.3 comes from the vibration at 104 cm⁻¹ (kinetic energy 32% Nd, 29% Ti, 28% O and 10% Ba) and 5.60 from that at 143 cm⁻¹ (53% O, 23% Nd and 22% Ti). The lowest vibration that adds 0.1 or more is at 51 cm⁻¹ (71% Ba, 14% Nd and 11% O), and adds 2.76. The polar vibrations' mean frequency, weighted by what each adds and taken over inverse squares, is 101 cm⁻¹.", "Optical vibrations at Γ, without the longitudinal shift, run from 38 to 883 cm⁻¹, and number 189. The lowest one's kinetic energy is 63% Nd and 29% O, and the highest one's 74% O and 26% Ti. With the field that a long polar wave brings, the highest frequency in any direction is 886 cm⁻¹."]}, "run_times": {"this_calculation": ["Our DFT code, r²SCAN+rVV10 finite-difference Γ-point phonons with their ground state (64 atoms, 24 k-points): 5.8 h on 16 vCPUs (Intel Xeon).", "Our DFT code, r²SCAN DFPT permittivity and Born charges with their ground state (64 atoms, 24 k-points, 96-point k-mesh for the field's response in a reduced basis): 21 min on 16 vCPUs (AMD EPYC).", "Together these used 98 vCPU-hours."]}}